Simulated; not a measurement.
{"material": "amorphous SiO₂/largely crystalline HfO₂ with an oxide layer of 75% Eu and 25% La", "family": "dipole layers between amorphous silica and largely crystalline hafnia", "design": {"dopant": "Eu", "codopant": "La", "share": 25}, "added_cations_1e14_per_cm2": {"Eu": 5.44, "La": 1.81}, "method": "Learned potentials made this structure. NEP89 quenched the two films, and PET-MAD relaxed them, and then, with every mass set to 25 u, melted the middle of the stack at 5000 K, held it at 3200 K for 4.5 ps, cooled it to 1400 K in 9 ps and then to 100 K, and relaxed it. r²SCAN in VASP at 420 eV (PAW, Γ point, dipole correction) then relaxed it for up to 12 steps, towards 0.12 eV/Å. Atoms tagged 0 stayed where the potentials put them, and those tagged 2 moved as one body. A threshold shift is the vacuum step of a blank, which is the same stack with a layer of HfO₂, less this stack's. The learned potential is poor for open 4f shells, so it melted Y in place of Eu, and only the DFT relaxation tells the two apart. There Eu is trivalent, with its 4f electrons held in the core, so their levels are left out of the gap. Our DFT code has no PAW file of Eu, Gd or Yb with 4f in the core, so VASP calculated these cells. The undoped ones are our DFT code's.", "check_against_measurements": "This method missed its check: for six elements, differences between mean shifts were 0.32 V off, where 0.25 was allowed and predicting no change gives 0.44. That supports a large change's direction, and not its size. The other quantities are unchecked. No measured shift was compared for Eu.", "limits": "There is no silicon channel, gate metal or fixed charge, and the layer was put at the interface by hand. The potentials have no explicit long-range electrostatics. PET-MAD's energies favour large dipoles more than r²SCAN's do, so it probably exaggerates differences between layers. The slab's free faces can set its gap. The melt's height is fixed by an assumed volume for each oxide, which the added thickness mostly repeats.", "note": "This is one small glass. Its step scatters from glass to glass by 0.6 to 1.2 V, depending on the layer, so only the mean of many is a prediction. A state's shares are of its weight inside VASP's PAW spheres, and another division would give other shares.", "zero_of_the_shifts": "The blank only adds HfO₂ to HfO₂, which should shift nothing, yet its vacuum step lies 0.26 ± 0.05 V from that of the stack with no layer, for an unknown cause. So the zero of these shifts is unsure by about that much, and those from the blank were mostly more negative than the measured ones.", "threshold_shift_of_all_cells_V": {"mean": -0.453, "standard_error": 0.068, "cells": 128, "mean_from_the_stack_with_no_layer": -0.188}, "r2SCAN": {"vacuum_step_hafnia_less_silica_eV": -2.564, "slab_gap_eV": 3.202, "highest_filled_state_shares": {"O": 0.91, "Si": 0.0, "Hf": 0.01, "Eu": 0.06, "La": 0.02}, "lowest_empty_state_shares": {"O": 0.15, "Si": 0.0, "Hf": 0.85, "Eu": 0.0, "La": 0.0}, "threshold_shift_V": 0.884, "largest_force_left_eV_per_angstrom": 0.259, "dopants": {"Eu": {"effective_coordination_number": 5.56, "oxygen_bond_angstrom": 2.309, "share_of_its_oxygens_on_Si": 0.46, "share_of_its_oxygens_on_Hf": 0.54}, "La": {"effective_coordination_number": 4.52, "oxygen_bond_angstrom": 2.402, "share_of_its_oxygens_on_Si": 0.6, "share_of_its_oxygens_on_Hf": 0.4}}, "Si_O_Si_bridges": 41, "oxygens_on_one_Si": 14, "O_O_bonds": 0}, "structure_from_the_learned_potentials": {"cell_angstrom": [10.5, 10.5, 29.0], "elements": "O O Si O O Si O Si Si O O O Si O O O O O O O O O O Si O O O O O Si Si O Si Si O O O O Si O O O O Si Si O Si Si Si O O Si Si O Si O O O Si O O O Si O Si O O Si O O O Si O O Hf O O O Hf O Hf O O O O O O Hf O O Hf O O O O O Hf O Hf O Hf O Hf O Hf Hf O Hf Hf Hf O Hf O O Hf O O Hf O Hf O Hf O O O O O O O O Hf Hf O Hf O O O O Hf O Hf O O O Eu O Eu La O O O La Eu O O O Eu O O O O Eu O Eu", "tags": "10111001000001111011110001100110010111100010001010000010110100100001101012122121121112211211112112221122221222212121212211221221111211122221121211111111111111111111", "positions_angstrom": [[6.89, 6.97, 11.288], [4.267, 9.809, 8.695], [2.531, 1.258, 11.85], [8.801, 0.82, 12.606], [1.212, 2.001, 12.427], [1.011, 0.326, 6.648], [6.202, 9.382, 6.774], [7.492, 0.142, 11.984], [4.406, 6.244, 7.116], [1.91, 1.123, 5.546], [3.037, 5.492, 7.507], [6.726, 3.792, 5.087], [10.164, 8.204, 6.535], [1.194, 6.511, 9.76], [7.236, 2.774, 14.127], [2.329, 10.221, 12.53], [8.276, 3.238, 11.539], [7.624, 4.59, 7.505], [2.252, 8.949, 10.242], [0.287, 8.778, 12.214], [3.85, 1.957, 12.421], [2.672, 0.972, 10.223], [8.337, 10.475, 7.765], [10.288, 6.881, 9.076], [7.386, 8.302, 8.813], [1.907, 4.019, 9.264], [7.999, 9.304, 11.161], [5.408, 3.419, 7.368], [9.9, 5.67, 8.07], [1.848, 8.804, 11.818], [6.366, 6.344, 12.702], [10.489, 1.35, 7.353], [3.357, 1.663, 6.073], [1.741, 5.129, 10.449], [8.288, 2.269, 6.433], [0.726, 4.782, 11.617], [3.21, 5.425, 11.144], [0.427, 1.826, 15.11], [7.798, 7.954, 10.342], [9.252, 4.658, 5.583], [2.946, 2.609, 7.354], [0.332, 9.541, 5.922], [4.824, 6.677, 12.915], [2.288, 4.052, 7.682], [7.985, 3.82, 6.115], [8.599, 2.178, 9.069], [7.564, 2.517, 10.286], [4.647, 9.438, 7.154], [2.759, 10.158, 9.268], [0.233, 6.815, 5.9], [1.908, 10.267, 7.872], [6.268, 4.406, 8.358], [8.918, 1.454, 7.671], [4.84, 5.424, 5.75], [1.379, 2.46, 16.231], [10.433, 8.205, 8.149], [2.49, 7.52, 12.555], [6.493, 3.643, 9.744], [7.622, 9.087, 7.428], [9.196, 7.11, 10.259], [4.16, 0.255, 6.301], [5.475, 5.844, 8.325], [7.804, 3.803, 12.979], [4.175, 7.852, 6.907], [10.364, 5.351, 6.538], [8.543, 8.26, 6.375], [1.026, 4.237, 6.681], [3.329, 6.133, 12.606], [6.435, 4.706, 12.712], [4.233, 2.712, 5.157], [6.862, 1.167, 10.844], [5.255, 3.833, 5.772], [8.879, 5.796, 19.202], [6.799, 0.811, 23.853], [7.016, 2.386, 19.81], [6.802, 4.31, 23.863], [1.548, 0.809, 23.854], [8.818, 2.771, 19.01], [2.844, 9.551, 23.484], [5.634, 1.332, 15.79], [7.064, 6.278, 19.834], [9.569, 2.559, 22.094], [5.591, 0.893, 20.271], [0.726, 2.172, 17.812], [2.923, 2.006, 16.081], [9.241, 7.811, 23.906], [6.847, 6.057, 21.901], [4.69, 4.48, 18.366], [6.026, 2.658, 18.077], [6.844, 9.56, 21.896], [1.877, 6.165, 19.725], [0.363, 0.873, 20.214], [6.471, 10.173, 13.134], [5.618, 7.755, 20.304], [6.848, 2.567, 21.899], [5.731, 4.338, 15.992], [7.155, 2.692, 16.186], [1.596, 6.055, 21.901], [2.846, 2.554, 23.487], [6.8, 7.812, 23.855], [6.458, 9.551, 19.748], [0.858, 4.224, 19.935], [8.095, 9.557, 23.48], [4.316, 9.553, 22.094], [0.182, 0.808, 22.38], [8.097, 2.557, 23.484], [2.808, 7.995, 19.22], [8.096, 6.058, 23.486], [2.845, 6.052, 23.489], [0.181, 7.808, 22.38], [3.989, 7.805, 23.911], [6.987, 6.059, 16.089], [3.994, 4.303, 23.913], [9.22, 9.136, 14.492], [5.43, 7.805, 22.384], [0.389, 7.73, 20.262], [4.318, 6.055, 22.101], [9.502, 0.895, 18.34], [1.548, 7.804, 23.856], [0.185, 4.308, 22.384], [8.559, 7.202, 16.729], [1.527, 9.489, 19.72], [9.241, 0.805, 23.905], [9.568, 9.559, 22.088], [9.007, 4.699, 13.519], [3.989, 0.8, 23.907], [1.598, 2.564, 21.9], [10.484, 9.524, 18.293], [8.386, 1.09, 16.71], [5.301, 9.586, 18.105], [4.314, 7.774, 17.508], [5.435, 4.307, 22.388], [6.136, 6.053, 18.089], [1.807, 2.363, 19.714], [2.712, 0.493, 19.186], [4.321, 2.557, 22.1], [1.594, 9.556, 21.897], [9.244, 4.306, 23.907], [5.43, 0.805, 22.381], [7.955, 8.182, 19.396], [9.594, 7.588, 18.355], [1.552, 4.307, 23.862], [7.957, 0.446, 19.501], [9.569, 6.058, 22.097], [4.323, 1.105, 17.632], [2.923, 8.218, 16.333], [0.04, 0.218, 13.517], [7.116, 9.61, 15.181], [1.151, 4.08, 16.148], [7.264, 6.838, 13.991], [0.447, 6.24, 14.422], [4.576, 2.924, 14.213], [0.595, 4.036, 13.564], [3.406, 2.909, 18.657], [2.914, 5.11, 13.828], [8.281, 4.367, 16.556], [9.541, 7.282, 13.357], [3.631, 5.815, 17.295], [0.74, 6.311, 17.951], [5.774, 7.686, 16.085], [3.57, 5.234, 19.821], [1.996, 6.265, 15.829], [6.105, 4.314, 20.135], [9.999, 4.354, 17.911]]}, "structure_after_r2SCAN": {"cell_angstrom": [10.5, 10.5, 29.0], "elements": "O O Si O O Si O Si Si O O O Si O O O O O O O O O O Si O O O O O Si Si O Si Si O O O O Si O O O O Si Si O Si Si Si O O Si Si O Si O O O Si O O O Si O Si O O Si O O O Si O O Hf O O O Hf O Hf O O O O O O Hf O O Hf O O O O O Hf O Hf O Hf O Hf O Hf Hf O Hf Hf Hf O Hf O O Hf O O Hf O Hf O Hf O O O O O O O O Hf Hf O Hf O O O O Hf O Hf O O O Eu O Eu La O O O La Eu O O O Eu O O O O Eu O Eu", "tags": "10111001000001111011110001100110010111100010001010000010110100100001101012122121121112211211112112221122221222212121212211221221111211122221121211111111111111111111", "positions_angstrom": [[6.919, 7.084, 11.228], [4.267, 9.809, 8.695], [2.603, 1.349, 11.766], [8.767, 0.882, 12.659], [1.257, 2.07, 12.296], [1.011, 0.326, 6.648], [6.202, 9.382, 6.774], [7.518, 0.178, 11.94], [4.406, 6.244, 7.116], [1.91, 1.123, 5.546], [3.037, 5.492, 7.507], [6.726, 3.792, 5.087], [10.164, 8.204, 6.535], [1.247, 6.566, 9.663], [7.392, 2.96, 13.997], [2.475, 10.318, 12.487], [8.366, 3.308, 11.441], [7.624, 4.59, 7.505], [2.334, 8.97, 10.232], [0.399, 8.898, 12.148], [3.899, 2.107, 12.317], [2.706, 1.021, 10.157], [8.337, 10.475, 7.765], [10.288, 6.881, 9.076], [7.386, 8.302, 8.813], [1.932, 4.029, 9.27], [8.115, 9.398, 11.088], [5.408, 3.419, 7.368], [9.9, 5.67, 8.07], [1.964, 8.905, 11.803], [6.432, 6.454, 12.625], [10.489, 1.35, 7.353], [3.357, 1.663, 6.073], [1.826, 5.22, 10.368], [8.288, 2.269, 6.433], [0.857, 4.962, 11.594], [3.32, 5.581, 10.986], [0.624, 2.019, 15.021], [7.861, 8.029, 10.318], [9.252, 4.658, 5.583], [2.946, 2.609, 7.354], [0.332, 9.541, 5.922], [4.897, 6.796, 12.842], [2.288, 4.052, 7.682], [7.985, 3.82, 6.115], [8.599, 2.178, 9.069], [7.576, 2.553, 10.258], [4.647, 9.438, 7.154], [2.779, 10.184, 9.242], [0.233, 6.815, 5.9], [1.908, 10.267, 7.872], [6.268, 4.406, 8.358], [8.918, 1.454, 7.671], [4.84, 5.424, 5.75], [1.673, 2.636, 16.065], [10.433, 8.205, 8.149], [2.561, 7.602, 12.577], [6.478, 3.656, 9.751], [7.622, 9.087, 7.428], [9.245, 7.15, 10.29], [4.16, 0.255, 6.301], [5.475, 5.844, 8.325], [7.917, 3.97, 12.832], [4.175, 7.852, 6.907], [10.364, 5.351, 6.538], [8.543, 8.26, 6.375], [1.026, 4.237, 6.681], [3.432, 6.23, 12.464], [6.506, 4.816, 12.579], [4.233, 2.712, 5.157], [6.86, 1.231, 10.852], [5.255, 3.833, 5.772], [9.215, 6.061, 19.003], [7.158, 1.064, 23.577], [7.356, 2.618, 19.566], [7.161, 4.563, 23.587], [1.907, 1.062, 23.577], [9.132, 2.997, 18.76], [3.203, 9.804, 23.208], [5.904, 1.51, 15.583], [7.399, 6.529, 19.58], [9.928, 2.812, 21.818], [5.932, 1.128, 20.015], [1.048, 2.365, 17.631], [3.184, 2.138, 15.829], [9.6, 8.064, 23.629], [7.206, 6.31, 21.625], [4.997, 4.698, 18.16], [6.319, 2.857, 17.882], [7.203, 9.814, 21.62], [2.239, 6.394, 19.45], [0.668, 1.112, 19.974], [6.465, 10.127, 13.017], [5.96, 8.007, 20.049], [7.207, 2.82, 21.623], [5.898, 4.534, 15.918], [7.387, 2.853, 16.023], [1.955, 6.308, 21.625], [3.205, 2.808, 23.211], [7.159, 8.065, 23.578], [6.819, 9.791, 19.505], [1.174, 4.48, 19.699], [8.454, 9.81, 23.204], [4.675, 9.806, 21.818], [0.541, 1.062, 22.104], [8.456, 2.81, 23.208], [3.137, 8.249, 19.052], [8.455, 6.311, 23.21], [3.204, 6.306, 23.213], [0.54, 8.061, 22.104], [4.348, 8.058, 23.635], [7.216, 6.214, 15.92], [4.353, 4.556, 23.637], [9.334, 9.188, 14.432], [5.789, 8.058, 22.107], [0.714, 7.979, 20.007], [4.678, 6.308, 21.824], [9.815, 1.126, 18.106], [1.907, 8.057, 23.58], [0.544, 4.561, 22.108], [8.818, 7.297, 16.571], [1.821, 9.731, 19.475], [9.6, 1.058, 23.628], [9.926, 9.812, 21.812], [9.109, 4.89, 13.331], [4.348, 1.053, 23.631], [1.958, 2.818, 21.624], [10.795, 9.765, 18.037], [8.645, 1.301, 16.522], [5.68, 9.789, 17.865], [4.609, 8.017, 17.363], [5.794, 4.56, 22.111], [6.415, 6.262, 17.9], [2.12, 2.619, 19.478], [3.016, 0.74, 19.041], [4.68, 2.81, 21.824], [1.953, 9.809, 21.621], [9.603, 4.559, 23.631], [5.789, 1.058, 22.105], [8.279, 8.429, 19.13], [9.914, 7.824, 18.106], [1.91, 4.56, 23.586], [8.294, 0.688, 19.28], [9.928, 6.311, 21.821], [4.601, 1.29, 17.432], [3.239, 8.547, 16.199], [0.116, 0.311, 13.496], [7.244, 9.775, 15.065], [1.513, 4.257, 15.966], [7.358, 6.909, 13.891], [0.536, 6.334, 14.437], [4.788, 3.1, 14.017], [0.725, 4.113, 13.53], [3.664, 3.162, 18.372], [3.054, 5.175, 13.662], [8.495, 4.53, 16.293], [9.648, 7.322, 13.208], [3.861, 6.095, 17.221], [1.062, 6.591, 17.707], [6.018, 7.85, 15.942], [3.88, 5.394, 19.654], [2.332, 6.544, 15.555], [6.434, 4.545, 19.894], [10.283, 4.617, 17.609]]}, "run_times": ["melt and quench of 2 cells with the learned potential PET-MAD, 64 runs (164 atoms): 1,841 to 7,386 s each on 4 vCPUs (AMD EPYC, Intel Xeon).", "r²SCAN relaxation in VASP, 128 runs (164 atoms): 1,684 to 7,032 s each on 16 vCPUs (AMD EPYC, Intel Xeon).", "HSE06 single point in VASP, 4 runs (164 atoms): 1,469 to 5,395 s each on 16 vCPUs (AMD EPYC, Intel Xeon)."]}